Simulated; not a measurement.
{"formula": "Ba6SrCa8", "space_group": "R-3", "property": "relaxed structure and formation energy", "method": {"name": "r²SCAN", "program": "dft", "known_error": "On alloys and other crystals with few anions or none in our tests, it missed measured formation enthalpies by 0.05 eV per atom and volumes by 1.5% on average. Its competing phases and elements may have used any of our builds. Put on one zero, their energies agreed within 0.13 meV per atom in nine of ten, but about one magnetic run in fifty ended in another state."}, "notes": ["A learned potential took the relaxation's first steps, and DFT finished it. No distortion of lower symmetry was looked for, except any that an order of spins or orbitals brings, so the crystal may be unstable against one.", "The hull is built from a list of measured and predicted phases of these elements, in the same method. Most of those were relaxed by a learned potential and then loosely by DFT, which in a few left the potential's cell as it was.", "The states at the Fermi level are averaged over about 0.1 eV.", "A label such as Ca1 counts that element's sites, in the structure's order.", "The formation energy is relative to bcc Ba, fcc Sr (ferromagnetic in r²SCAN, unlike the real metal; the moments lower that metal by about 8 meV per Sr atom) and fcc Ca.", "Our list of phases has no other structure of this formula, so none was compared."], "caution": "Some of these results are doubtful; see the notes after them.", "values": {"formation_energy_eV_per_atom": 0.05, "energy_above_hull_meV_per_atom": 60, "cohesive_energy_eV_per_atom": 2.0, "band_gap_eV": 0.0, "states_at_fermi_level_per_eV_per_atom": 0.68, "unenhanced_sommerfeld_coefficient_mJ_per_K2_per_mol_of_atoms": 1.59, "density_g_per_cm3": 2.59, "volume_Å3_per_atom": 52.72, "magnetic_order": "antiferromagnetic", "kind_of_order_is_decided_in_this_method": true, "net_moment_μB_per_formula_unit": 0.0, "dimensions_of_bonding": 3, "is_polar": false, "nearest_neighbours_Å": {"Ca–Ca": 3.73, "Ba–Ba": 3.97, "Ba–Sr": 4.12}, "neighbours": {"Ba": "5 Ba (1 at 3.97, 2 at 4.29 and 2 at 4.61 Å), 5 Ca at 3.98 to 4.37 Å and 1 Sr at 4.12 Å", "Sr": "6 Ba at 4.12 Å and 6 Ca at 4.20 Å [icosahedron]", "Ca1": "4 Ca (1 at 3.73 and 3 at 3.88 Å) and 6 Ba (3 at 4.27 and 3 at 4.37 Å)", "Ca2": "6 Ca at 3.88 to 4.35 Å, 3 Ba (1 at 3.98, 1 at 4.08 and 1 at 4.15 Å) and 1 Sr at 4.20 Å"}, "lowest_mixture_of_other_formulas": [{"formula": "Ca", "share_of_atoms": 0.533}, {"formula": "Ba13Sr2", "space_group": "P-1", "share_of_atoms": 0.462, "formation_energy_eV_per_atom": -0.022, "structure_is_from": "Alexandria"}, {"formula": "Sr", "share_of_atoms": 0.005}], "energy_above_that_mixture_meV_per_atom": 60}, "structure": {"cell": {"a": 10.33, "c": 25.669}, "sites": [["Ba", "18f", 0.0106, 0.2449, 0.713], ["Sr", "3a", 0, 0, 0], ["Ca", "6c", 0, 0, 0.4274], ["Ca", "18f", 0.0564, 0.7996, 0.1338]], "relaxed_in": "r²SCAN", "before_relaxation": {"source": "a calculated one from the Alexandria database", "space_group": "R-3", "cell": {"a": 10.208, "c": 25.382}, "sites": [["Ba", "18f", 0.0119, 0.2437, 0.7133], ["Sr", "3a", 0, 0, 0], ["Ca", "6c", 0, 0, 0.4258], ["Ca", "18f", 0.0557, 0.7995, 0.1338]]}}, "notes_on_the_results": {"notes": ["Only some starts reach its moments, and DFT often gives such a metal moments that the real one lacks, so this one's may not be real."]}, "run_times": {"relaxation_and_ground_state": ["The learned potential PET-MAD, first guess at the structure, which DFT may not use (15 atoms): 14 s on 4 vCPUs (AMD EPYC).", "r²SCAN single point, 2 runs (15 atoms): 39 s (50 k-points, light settings) and 83 s (16 k-points, spin-polarised) on 4 vCPUs (Intel Xeon).", "r²SCAN single point, 8 runs (spin-polarised, light settings): from 25 s to 7.6 min (both of those: 15 atoms, 50 k-points) on 16 vCPUs, summing to 14 min.", "r²SCAN relaxation, 6 runs: from 14 s (15 atoms, 5×5×5 k-mesh, 2 steps) to 2.8 min (30 atoms, 64 k-points, spin-polarised, 2 steps) on 16 vCPUs, summing to 8.5 min.", "r²SCAN single point with band energies (30 atoms, 64 k-points, bands at 50 k-points, spin-polarised): 5.5 min on 16 vCPUs (Intel Xeon).", "Together these used 7.7 vCPU-hours."]}}